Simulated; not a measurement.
{"formula": "K2W(O2)4", "space_group": "R-3c", "property": "spin–orbit splittings at the band edges", "method": {"name": "r²SCAN with spin–orbit coupling", "program": "dft", "known_error": "In our tests on 11 semiconductors with no atom heavier than tellurium, r²SCAN's split-off energies were typically 5% under the measured ones (in Carrier and Wei, arXiv:cond-mat/0403409), while its gaps are usually too narrow, and its spin splittings have had only one test against measurement (Sakano et al., arXiv:1205.3005)."}, "notes": ["The bands, and so the gap, were made self-consistent with spin–orbit coupling, with no atom moved.", "The crystal has an inversion, which with time reversal keeps every level twofold, so no band's spins are split.", "Coordinates of k are in the reciprocal axes of the conventional cell.", "The remaining notes are on the crystal's structure and ground state.", "The gap in r²SCAN is typically 20 to 30% too narrow, by our tests."], "values": {"r²SCAN_gap_without_the_coupling_eV": 2.94, "r²SCAN_gap_with_the_coupling_eV": 2.93, "valence_top_at": "near k = (0.08, 0, 1.33)", "conduction_bottom_at": "near k = (0, 0.42, 0.33)", "valence_spin_splitting_meV": 0, "valence_spin_splitting_coefficient_α_eV_Å": 0, "conduction_spin_splitting_meV": 0, "conduction_spin_splitting_coefficient_α_eV_Å": 0}, "structure": {"cell": {"a": 11.588, "c": 25.393}, "sites": [["K", "6b", 0, 0, 0], ["K", "12c", 0, 0, 0.1665], ["K", "18e", 0.3527, 0, 0.25], ["W", "18e", 0.6817, 0, 0.25], ["O", "36f", 0.0189, 0.1824, 0.4072], ["O", "36f", 0.0354, 0.2523, 0.8156], ["O", "36f", 0.0575, 0.2359, 0.0452], ["O", "36f", 0.0884, 0.514, 0.3756]], "relaxed_in": "r²SCAN", "starting_structure": "a measured one from the Crystallography Open Database"}, "ground_state": {"method": "r²SCAN", "program": "dft", "energy_above_hull_meV_per_atom": 280, "magnetic_order": "none"}, "notes_on_the_results": {"notes": ["Without the coupling, neither edge is a threefold level that lies clear of the other bands, so no split-off energy is given."]}, "run_times": {"this_property": ["r²SCAN+SOC single point with band energies (66 atoms, 16 k-points, with a search for the band edges over many further k-points): 77 s on 16 vCPUs (Intel Xeon)."]}}